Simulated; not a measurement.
{"formula": "FeSnF6", "space_group": "P-1", "property": "electric field gradients and quadrupole couplings", "method": {"name": "r²SCAN+U (U = 2.5 eV on Fe)", "program": "dft", "known_error": "In our tests on 74 crystals, none a known magnet or with a U, 83 quadrupole couplings lay typically 10% from the measured ones, but small ones can be far off, and in four salts with nearly degenerate d orbitals Fe's Mössbauer splittings were mostly 1.6 to 3 times too large."}, "notes": ["The gradients are for atoms at rest. Vzz is the tensor's principal value of largest size. A site's number counts its element's sites in the structure's order.", "Spin–orbit coupling is left out, which can move the gradients at and beside Sn. In our tests it moved some heavy elements' by next to nothing, and Bi's in Bi₂Se₃ by over half.", "The gradients are those of the magnetic state, whose order, uneven filling of the orbitals or slight distortion can give a site a gradient or an asymmetry that the structure's symmetry forbids. Where it makes a site's atoms differ, the largest is given.", "The remaining notes are on the crystal's structure and ground state.", "In our tests on five chlorides and bromides, the gap in r²SCAN with a U was up to 1.5 eV too narrow. We have tested no fluoride, whose gap may be several eV too narrow.", "r²SCAN+U can choose the wrong magnetic order, or give one to a crystal that really has none.", "With a U, an order of the d orbitals can distort a crystal far more than it really does."], "caution": "Some of these results are doubtful; see the notes after them.", "values": {"sites": {"Fe": {"Vzz_1e21_V_per_m2": 20.4, "asymmetry": 0.05}, "Sn": {"Vzz_1e21_V_per_m2": 2.29, "asymmetry": 0.87}, "F1": {"Vzz_1e21_V_per_m2": 13.2, "asymmetry": 0.19, "Vzz_axis": "towards a neighbouring Sn"}, "F2": {"Vzz_1e21_V_per_m2": 13.1, "asymmetry": 0.19, "Vzz_axis": "towards a neighbouring Sn"}, "F3": {"Vzz_1e21_V_per_m2": 13.2, "asymmetry": 0.17, "Vzz_axis": "towards a neighbouring Sn"}}}, "structure": {"cell": {"a": 5.111, "b": 5.171, "c": 5.579, "alpha": 63.43, "beta": 63.11, "gamma": 60.93}, "sites": [["Fe", "1a", 0, 0, 0], ["Sn", "1h", 0.5, 0.5, 0.5], ["F", "2i", 0.1247, 0.3868, 0.7454], ["F", "2i", 0.2512, 0.8671, 0.2604], ["F", "2i", 0.3928, 0.7468, 0.7381]], "relaxed_in": "r²SCAN+U (U = 2.5 eV on Fe)", "starting_structure": "a calculated one from the Materials Project"}, "ground_state": {"method": "r²SCAN+U", "program": "dft", "energy_above_hull_meV_per_atom": 0, "magnetic_order": "antiferromagnetic"}, "notes_on_the_results": {"notes": ["By Löwdin's projections, F1's p orbital along the axis of Vzz holds 1.78 electrons, and the two across it 1.95 each on average; F2's p orbital along the axis of Vzz holds 1.78 electrons, and the two across it 1.95 each on average; F3's p orbital along the axis of Vzz holds 1.78 electrons, and the two across it 1.95 each on average. These counts move charge from anions to cations, so they compare only between sites with like neighbours, and to about 0.03 electron. So small an imbalance says little about the gradient.", "Where the asymmetry is near 1, Vzz's sign and axis say little.", "The remaining notes are on the crystal's structure and ground state.", "The crystal's relaxation began in space group R-3 with 8 atoms in the primitive cell, and didn't keep that symmetry.", "The electrons with a U may settle in several states, and this is the lowest that a search found in this cell."]}, "run_times": {"this_property": ["r²SCAN+U single point with electric field gradients (32 atoms, 96 k-points, spin-polarised): 2.0 min on 16 vCPUs (AMD EPYC).", "r²SCAN+U single point (32 atoms, 96 k-points, spin-polarised): 61 s on 16 vCPUs (AMD EPYC).", "Together these used 49 vCPU-minutes."]}}